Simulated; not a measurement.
{"formula": "Ba3Si2P4", "space_group": "C2/c", "property": "spin–orbit splittings at the band edges", "method": {"name": "r²SCAN with spin–orbit coupling", "program": "dft", "known_error": "In our tests on 11 semiconductors with no atom heavier than tellurium, r²SCAN's split-off energies were typically 5% under the measured ones (in Carrier and Wei, arXiv:cond-mat/0403409), while its gaps are usually too narrow, and its spin splittings have had only one test against measurement (Sakano et al., arXiv:1205.3005)."}, "notes": ["The bands, and so the gap, were made self-consistent with spin–orbit coupling, with no atom moved.", "The crystal has an inversion, which with time reversal keeps every level twofold, so no band's spins are split.", "Coordinates of k are in the reciprocal axes of the conventional cell."], "caution": "The crystal's structure or ground state is in some doubt; see the notes after the results.", "values": {"r²SCAN_gap_without_the_coupling_eV": 0.69, "r²SCAN_gap_with_the_coupling_eV": 0.7, "valence_top_at": "near k = (0.22, 0, 0.11)", "conduction_bottom_at": "Γ", "valence_spin_splitting_meV": 0, "valence_spin_splitting_coefficient_α_eV_Å": 0, "conduction_spin_splitting_meV": 0, "conduction_spin_splitting_coefficient_α_eV_Å": 0}, "structure": {"cell": {"a": 15.71, "b": 8.92, "c": 6.864, "beta": 95.62}, "sites": [["Ba", "4e", 0, 0.005, 0.25], ["Ba", "8f", 0.1254, 0.3718, 0.5376], ["Si", "8f", 0.1919, 0.1556, 0.9991], ["P", "8f", 0.0716, 0.2787, 0.0153], ["P", "8f", 0.2094, 0.0589, 0.6872]], "relaxed_in": "r²SCAN+rVV10", "starting_structure": "a calculated one from the Alexandria database"}, "ground_state": {"method": "r²SCAN+rVV10", "program": "dft", "energy_above_hull_meV_per_atom": 99, "magnetic_order": "none"}, "notes_on_the_results": {"notes": ["Without the coupling, neither edge is a threefold level that lies clear of the other bands, so no split-off energy is given.", "The remaining notes are on the crystal's structure and ground state.", "Another structure of this formula, one built by analogy with a form of Ba₃Si₂As₄, in space group C2/c too but with its atoms arranged differently, lies 94 meV per atom below the crystal.", "At its size, the gap in r²SCAN+rVV10 is typically 20 to 40% too narrow, by our tests, and can be under half the real one."]}, "run_times": {"this_property": ["r²SCAN single point (18 atoms, 24 k-points): 16 s on 4 vCPUs (Intel Xeon).", "r²SCAN single point (18 atoms, 90 k-points): 9 s on 16 vCPUs (AMD EPYC).", "r²SCAN single point with band energies, 3 runs (18 atoms, 48 k-points): from 5 s (bands at 10 k-points) to 20 s (bands at 90 k-points) on 16 vCPUs, summing to 30 s.", "r²SCAN single point with band energies (18 atoms, 48 k-points, bands at 5 k-points): 44 s on 4 vCPUs (Intel Xeon).", "r²SCAN+SOC single point with band energies (18 atoms, 30 k-points, with a search for the band edges over many further k-points): 19 s on 16 vCPUs (AMD EPYC).", "Together these used 19 vCPU-minutes."]}}